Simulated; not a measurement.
{"formula": "BaO", "space_group": "Fm-3m", "property": "a first look at the phonon spectrum and its stability", "method": {"name": "harmonic phonons in a learned potential, starting from the crystal as relaxed in r²SCAN", "program": "the learned potential PET-OMat", "settings": {"potential": "PET-OMat"}, "run_in": "PET-OMat", "by_quantity": ["standard entropy: PET-OMat, harmonic, on a structure that the potential relaxed and DFT didn't, at 298 K", "heat capacity: PET-OMat, harmonic, at constant volume, on a structure that the potential relaxed and DFT didn't, at 298 K", "highest phonon at Γ without LO–TO splitting: PET-OMat, harmonic, on a structure that the potential relaxed and DFT didn't"], "in_general": "The potential, and not DFT, relaxes the crystal. Force constants come from moving each atom in a supercell. A potential has no electric fields or spins, so the LO–TO splitting is missing. In PET-MAD, 14 of 217 non-magnetic crystals known at room temperature have imaginary modes, and nine in ten of the stable ones' entropies lie within 8% of measured ones (CRC Handbook; Robie and Hemingway, 1995). The potential gives the forces, and no DFT is run. Our own scripts relax the crystal, and find the force constants and frequencies at the calculated wavevectors. phonopy interpolates, and the scripts sum over its modes."}, "notes": ["Dispersion: every mode's frequency in cm⁻¹ along three lines from Γ, in the reciprocal axes of the conventional cell, up to the wave that doubles the primitive cell. A point with * is interpolated."], "values": {"has_no_imaginary_phonon_by_a_learned_potential": true, "lowest_optical_phonon_at_Γ_(negative_if_imaginary)_by_a_learned_potential_in_cm⁻¹": 96, "highest_phonon_at_Γ_without_the_LO_shift_by_a_learned_potential_in_cm⁻¹": 96, "lowest_phonon_among_the_waves_that_double_the_cell_(negative_if_imaginary)_by_a_learned_potential_in_cm⁻¹": 57, "most_imaginary_phonon_(negative_or_0_if_there_is_none)_by_a_learned_potential_in_cm⁻¹": 0, "top_of_the_phonon_spectrum_by_a_learned_potential_in_cm⁻¹": 383, "mean_phonon_frequency_by_a_learned_potential_in_cm⁻¹": 159, "ratio_of_the_lowest_phonon_gap's_upper_edge_to_its_lower_(1_if_there_is_no_gap)_by_a_learned_potential": 1, "zero-point_energy_by_a_learned_potential_in_meV_per_atom": 29.6, "vibrational_entropy_at_298_K_by_a_learned_potential_in_J/(K·mol_of_atoms)": 36.3, "harmonic_heat_capacity_at_298_K_by_a_learned_potential_in_J/(K·mol_of_atoms)": 23.5}, "structure": {"cell": {"a": 5.544}, "sites": [["Ba", "4a", 0, 0, 0], ["O", "4b", 0.5, 0.5, 0.5]], "relaxed_in": "r²SCAN", "starting_structure": "a measured one from the Crystallography Open Database"}, "notes_on_the_results": {"notes": ["Harmonic phonons in the learned potential PET-OMat, which learned PBE, from moving each atom in a supercell at least 19 Å across. The potential itself relaxed the crystal, to 22.07 Å³ per atom, and every value here is for that structure, which DFT didn't relax. The potential has no electric fields, so a polar insulator's LO–TO splitting is missing, and the top of its spectrum may be too low.", "Stability: no mode is imaginary at the wavevectors that were calculated, and the interpolation finds none between them, though it can miss a weak instability to a uniform strain.", "At Γ the optical modes are at 96 (×3) cm⁻¹. The whole spectrum's top is 383 cm⁻¹.", "On the zone's boundary, where a wave doubles the cell, the lowest mode at each point is 57 cm⁻¹ at L and 82 cm⁻¹ at X. The softest has 100% of its kinetic energy on Ba, and moves the atoms mostly across the wavevector. Ba moves furthest.", "The spectrum has no gap wider than 6 cm⁻¹.", "The mean frequency is 159 cm⁻¹. By element it is 91 for Ba and 227 for O. At 298 K the root-mean-square displacement along one axis is 0.099 Å for Ba and 0.113 Å for O.", "The zero-point energy is 29.6 meV per atom, and the vibrational free energy, with it, is −30 meV per atom at 298 K, −173 at 600 K and −422 at 1000 K. At 298 K the entropy is 36.3 and the heat capacity at constant volume 23.5 J/(K·mol of atoms), which is 94% of 3R. These leave out anharmonicity, thermal expansion and any part of the electrons or spins.", "Along (ζ, 0, 0), ζ = 0: 0 (×3), 96 (×3); ζ = 1/4*: 40 (×2), 60, 128 (×2), 290; ζ = 1/2: 60 (×2), 105, 138 (×2), 327; ζ = 3/4*: 75 (×2), 123, 143 (×2), 265; ζ = 1: 82 (×2), 123, 147 (×2), 217.", "Along (ζ, ζ, 0), ζ = 0: as above; ζ = 1/4: 36, 48, 86, 130, 160, 361; ζ = 1/2: 57, 88, 129, 179, 209, 346; ζ = 3/4: 75, 112, 115, 185, 207, 263; ζ = 1: 82 (×2), 123, 147 (×2), 217.", "Along (ζ, ζ, ζ), ζ = 0: as above; ζ = 1/8*: 31 (×2), 56, 129 (×2), 276; ζ = 1/4*: 46 (×2), 103, 175 (×2), 379; ζ = 3/8*: 54 (×2), 145, 205 (×2), 377; ζ = 1/2: 57 (×2), 158, 217 (×2), 377."]}, "run_times": {"this_calculation": ["The learned potential PET-OMat, relaxation, and finite-displacement phonons in a supercell (256 atoms, 12 displacements): 14 s on 4 vCPUs (AMD EPYC).", "phonopy, phonon spectrum and thermal properties from given force constants (2 atoms): 2 s on 4 vCPUs (AMD EPYC).", "phonopy, phonon dispersion from given force constants (2 atoms): 2 s on 4 vCPUs (AMD EPYC).", "Together these used 72 vCPU-seconds."]}}